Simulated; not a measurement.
{"formula": "Cs4MnSbCl12", "space_group": "P4/mmm", "property": "Bader charges", "method": {"name": "r²SCAN+U+rVV10 (U = 1.7 eV on Mn), with Bader's analysis of the density", "program": "our DFT code", "known_error": "In our tests on over 100 crystals, our DFT code's and VASP's mean charges of an element differed by 0.01 e in the median, and by about 0.3 e at most, in perchlorates, where our DFT code's match a calculation with all the electrons."}, "notes": ["Sites are numbered by element in the order of the structure's list, and are given only where an element's atoms differ by 0.05 e or more.", "A Bader charge is not an oxidation state: in a salt it's usually smaller, and in an alloy it also counts how the atoms share the space.", "Our own script averages the atoms' charges, and gives any maximum of the density on a bond between two like atoms of a non-metal or metalloid to those atoms.", "The values leave out spin–orbit coupling.", "The remaining notes are on the crystal's structure and ground state.", "In our tests on five chlorides and bromides, the gap in r²SCAN with a U was up to 1.5 eV too narrow.", "r²SCAN+U+rVV10 can choose the wrong magnetic order, or give one to a crystal that really has none."], "caution": "The crystal's structure or ground state is in some doubt; see the notes after the results.", "values": {"mean_charges_e": {"Cs": 0.87, "Mn": 1.61, "Sb": 2.32, "Cl": -0.62}, "charges_of_unlike_sites_e": {"Cl1": -0.63, "Cl2": -0.52, "Cl3": -0.72, "Cl4": -0.56}, "mean_basin_volumes_Å3": {"Cs": 35.3, "Mn": 9.5, "Sb": 12.4, "Cl": 30.7}}, "structure": {"cell": {"a": 7.315, "c": 9.98}, "sites": [["Cs", "4i", 0, 0.5, 0.2269], ["Mn", "1a", 0, 0, 0], ["Sb", "1d", 0.5, 0.5, 0.5], ["Cl", "2g", 0, 0, 0.2312], ["Cl", "2h", 0.5, 0.5, 0.2609], ["Cl", "4j", 0.238, 0.238, 0], ["Cl", "4k", 0.2669, 0.2669, 0.5]], "relaxed_in": "r²SCAN+U+rVV10 (U = 1.7 eV on Mn)", "starting_structure": "a guess, made by putting other elements into another crystal's structure, and relaxing or resizing it with learned potentials"}, "ground_state": {"method": "r²SCAN+U+rVV10", "program": "our DFT code", "energy_above_hull_meV_per_atom": 0, "magnetic_order": "antiferromagnetic"}, "notes_on_the_results": {"notes": ["The remaining notes are on the crystal's structure and ground state.", "The spins lie 7.3 Å or more apart and hardly couple, so they would be paramagnetic at all but the lowest temperatures.", "The ground state's band edges weren't searched for again with spin–orbit coupling, so its gap with that may be too wide."]}, "run_times": {"this_property": ["Our DFT code, r²SCAN+U+rVV10 single point with Bader charges (36 atoms, 200 k-points, spin-polarised): 73 s on 16 vCPUs (AMD EPYC)."]}}